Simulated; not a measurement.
{"formula": "Na2Hg(HF2)F4", "space_group": "Pnnm", "property": "Bader charges", "method": {"name": "r²SCAN, with Bader's analysis of the density", "program": "our DFT code", "known_error": "In our tests on over 100 crystals, our DFT code's and VASP's mean charges of an element differed by 0.01 e in the median, and by about 0.3 e at most, in perchlorates, where our DFT code's match a calculation with all the electrons."}, "notes": ["Sites are numbered by element in the order of the structure's list, and are given only where an element's atoms differ by 0.05 e or more.", "A Bader charge is not an oxidation state: in a salt it's usually smaller, and in an alloy it also counts how the atoms share the space.", "Our own script averages the atoms' charges, and gives any maximum of the density on a bond between two like atoms of a non-metal or metalloid to those atoms.", "The values leave out spin–orbit coupling.", "The remaining notes are on the crystal's structure and ground state.", "r²SCAN can choose the wrong magnetic order, or give one to a crystal that really has none."], "caution": "The crystal's structure or ground state is in some doubt; see the notes after the results.", "structure": {"cell": {"a": 4.48, "b": 6.035, "c": 9.816}, "sites": [["Na", "4e", 0, 0, 0.1815], ["Hg", "2c", 0, 0.5, 0], ["H", "2d", 0, 0.5, 0.5], ["F", "4g", 0.2881, 0.106, 0], ["F", "8h", 0.2204, 0.6619, 0.1533]], "relaxed_in": "r²SCAN", "starting_structure": "a calculated one from the Alexandria database"}, "values": {"mean_charges_e": {"Na": 0.91, "Hg": 1.6, "H": 0.73, "F": -0.69}, "charges_of_unlike_sites_e": {"F1": -0.81, "F2": -0.64}, "mean_basin_volumes_Å3": {"Na": 8.1, "Hg": 17.8, "H": 0.9, "F": 16.3}}, "ground_state": {"method": "r²SCAN", "program": "our DFT code", "energy_above_hull_meV_per_atom": 40, "magnetic_order": "ferromagnetic", "kind_of_order_is_decided_in_this_method": false}, "notes_on_the_results": {"notes": ["The remaining notes are on the crystal's structure and ground state.", "The magnetic order is undecided, since the lowest states are too close to rank with confidence.", "The gap depends on the order: in r²SCAN and on the same k-points, another state, with opposed spins and no net moment, has a gap that is 0.07 eV wider.", "At its size, the gap in r²SCAN is typically 20 to 40% too narrow, by our tests, and can be under half the real one."]}, "run_times": {"this_property": ["Our DFT code, r²SCAN single point with Bader charges (20 atoms, 144 k-points, spin-polarised): 24 s on 16 vCPUs (Intel Xeon)."]}}